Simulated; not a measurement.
{"formula": "NiGa2S4", "space_group": "P-3m1", "property": "orbital make-up of the electronic states", "method": {"name": "r²SCAN+rVV10, with Löwdin's projections of the states", "program": "our DFT code", "known_error": "In our tests on 61 crystals, our DFT code and VASP agreed within 0.05 eV on a centre and 1 point on a share nine times in ten, but another choice of orbitals often changes a share by 10 to 60% of itself, and typically moves a centre by 0.1 eV, or by 0.3 for an early metal's d and 0.7 for a metal's p."}, "notes": ["Our DFT code projects the states on free atoms' orbitals, made orthogonal by Löwdin's method, and our own script averages over energy, so counts and shares are approximate.", "A shell's centre is the mean energy of the middle 80% of its filled states, over all its element's atoms, and its marks are the means around their 10% and 90% points. Its count includes its share of the bonds, so a formally empty shell has one too.", "Energies are from the valence-band top, and states are counted down to −12 eV, or −17 for Ga 4s, Ga 4p and S 3p. A shell may have gaps between its marks, so its centre is a mean and needn't be a level. Weight in a distant band can pull a mark far out, and the centre too.", "The shares of the highest filled and the lowest empty state are means over any states that are degenerate with them. Those within 0.3 eV can differ, since a flatter band nearby can outweigh that state.", "The rest of the states lies in shells that aren't named, such as most elements' outer s, or in no orbital, as between the atoms. Most metals' empty p shells aren't projected on, so their neighbours' counts and shares take in part of that weight.", "The remaining notes are on the crystal's structure and ground state.", "Without a U, the gap in r²SCAN+rVV10 of a compound with moments on an open d shell can be several times too narrow.", "r²SCAN+rVV10 can choose the wrong magnetic order, or give one to a crystal that really has none."], "caution": "The crystal's structure or ground state is in some doubt; see the notes after the results.", "structure": {"cell": {"a": 3.612, "c": 12.022}, "sites": [["Ni", "1a", 0, 0, 0], ["Ga", "2d", "1/3", "2/3", 0.2818], ["S", "2d", "1/3", "2/3", 0.0991], ["S", "2d", "1/3", "2/3", 0.6327]], "relaxed_in": "r²SCAN+rVV10", "starting_structure": "a calculated one from the Materials Project"}, "values": {"filled_shells": {"Ni 3d": {"electrons_per_atom": 8.5, "centre_eV": -2.59, "lower_mark_eV": -4.8, "upper_mark_eV": -1.3}, "Ga 4s": {"electrons_per_atom": 1.0, "centre_eV": -8.9, "lower_mark_eV": -15.0, "upper_mark_eV": -5.1}, "Ga 4p": {"electrons_per_atom": 1.7, "centre_eV": null, "lower_mark_eV": null, "upper_mark_eV": -3.2}, "S 3p": {"electrons_per_atom": 4.6, "centre_eV": -3.99, "lower_mark_eV": -7.0, "upper_mark_eV": -1.6}}, "shares_within_0.3_eV_of_the_valence_band_top_percent": {"S 3p": 72, "Ni 3d": 23, "Ga 4p": 3, "the rest": 2}, "shares_within_0.3_eV_of_the_conduction_band_bottom_percent": {"Ni 3d": 67, "S 3p": 16, "Ga 4s": 5, "Ga 4p": 4, "the rest": 9}, "shares_of_the_highest_filled_state_percent": {"S 3p": 73, "Ni 3d": 24, "Ga 4p": 3, "the rest": 1}, "shares_of_the_lowest_empty_state_percent": {"Ni 3d": 59, "S 3p": 14, "Ga 4s": 11, "Ga 4p": 4, "the rest": 11}}, "ground_state": {"method": "r²SCAN+rVV10", "program": "our DFT code", "energy_above_hull_meV_per_atom": 0, "magnetic_order": "antiferromagnetic"}, "notes_on_the_results": {"notes": ["Part of Ga 4p lies far down, among the s bands, which pull its lower mark down to −14.6 eV, and can pull its centre too, which comes out at −7.57 eV, so neither is given as a value.", "The remaining notes are on the crystal's structure and ground state.", "Learned potentials relaxed some other structures of this formula and put them higher, and DFT didn't calculate them, so one may still be lower.", "In rougher runs, whose k-points may differ, another magnetic order has nearly the lowest one's energy, and a gap in r²SCAN+rVV10 that is about 0.4 eV wider.", "In its magnetic order, a distortion shifts atoms by up to 0.02 Å, which is averaged out in the structure that is given."]}, "run_times": {"this_property": ["Our DFT code, r²SCAN+rVV10 single point with density of states (28 atoms, 63 k-points, 375-point k-mesh for the density of states, spin-polarised): 87 s on 16 vCPUs (AMD EPYC)."]}}